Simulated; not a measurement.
{"formula": "AgGaS2", "space_group": "I-42d", "property": "point defect", "of": {"defect": "Eu on Ag's site"}, "method": {"name": "HSE06 supercell at one k-point, with the atoms relaxed from where r²SCAN left them after a search in PBEsol, and corrected for its size, with r²SCAN's changes of energy in a larger supercell of 96 atoms", "program": "VASP 6.6.1, with our DFT code for the band gap and the permittivities, and pydefect 0.10.1 for the correction", "known_error": "Levels of a 4f shell weren't checked against measurement, but in r²SCAN Eu's lay 1.1 and 2.9 eV nearer the valence band, in two crystals, than an empirical model of spectra puts them; those tests had no larger supercell and no relaxation in the hybrid."}, "notes": ["Charges from +4 to 0 were calculated, in a supercell of 48 atoms whose images lie 10.5 Å apart. There, at one mean-value k-point, away from Γ, VASP relaxed 27 defect structures with PBEsol, and then, with r²SCAN, the best at each charge that the defect held. A relaxation stops, often at its first step in the second functional, once it is predicted to gain under 4 meV more in the first or 8 meV in the second, and that gain is counted. One that runs out of steps may have up to 50 meV left. The size correction (after Kumagai and Oba) uses a static permittivity of 9.0 to 9.1 by axis.", "Each charge's spin was set by Hund's rule. Only the nearest neighbours are listed, so longer bonds may be left out.", "The remaining notes are on the crystal's structure and ground state.", "r²SCAN puts Cu's and Ag's filled d levels too high, so such a compound's gap is typically 0.6 to 1.1 eV too narrow, and can close."], "caution": "Some of these results are doubtful; see the notes after them.", "values": {"host_band_gap_eV": 2.28, "stable_charges": [1, 0], "further_charges_may_be_stable": true, "transition_levels": [{"charges": "+1/0", "above_valence_band_eV": null, "below_conduction_band_eV": null}]}, "structure": {"cell": {"a": 5.756, "c": 10.392}, "sites": [["Ag", "4a", 0, 0, 0], ["Ga", "4b", 0, 0, 0.5], ["S", "8d", 0.2893, 0.25, 0.125]], "relaxed_in": "r²SCAN", "starting_structure": "a calculated one from the Materials Project"}, "ground_state": {"method": "r²SCAN", "program": "our DFT code", "energy_above_hull_meV_per_atom": 0, "magnetic_order": "none"}, "notes_on_the_results": {"notes": ["VASP then relaxed the perfect cell and two of the defect's structures in HSE06, on the same lattice. The perfect cell's atoms moved by up to 0.01 Å, which gained 0.01 eV, and the defect's structures were given the same moves beforehand. The valence-band top is the perfect cell's highest level, moved by r²SCAN's step from its k-point to the true top. The gap of 2.28 eV is HSE06's by our DFT code on r²SCAN's structure, plus the 0.03 eV by which relaxing widened it at the cell's k-point.", "With r²SCAN, VASP also relaxed the states that are stable or nearly so in a larger supercell, of 96 atoms whose images lie 13.2 Å apart, and corrected them likewise. That changed their energies by +0.01 eV at +1. HSE06 wasn't run in that cell, and its energies at those charges are given the same changes.", "As the Fermi level rises through the gap, the defect's charge goes from +1 to 0. (+1/0) isn't settled: at a charge of 0, a further electron may well be held like the one before it, but this method can't show by how much. It isn't known whether the defect can turn negative.", "Counting from the valence-band top, the study from r²SCAN's energies, in HSE06's gap of 2.25 eV on r²SCAN's structure, has (+1/0) not settled.", "At a charge of +1, with seven unpaired electrons and 99% of the atoms' spin on one Eu, it has 4 S at 2.79 Å, where Ag had 4 S at 2.56 Å.", "In HSE06 some of the charge is in a band at a charge of 0, so that state is left out.", "The defect's own relaxation in HSE06 gained 0.02 eV at +1.", "Where Eu has a partly filled d or f shell, its levels are less sure, since its starting structures and spins are r²SCAN's, and a hybrid too can misplace such a shell. Spin–orbit coupling is left out, though it is strong in the f shell of Eu.", "These further numbers aren't settled. A state at a charge of 0 isn't counted, since some of the charge is in a band. If it is counted, then by HSE06's own states, at +1 and 0, (+1/0) lies 0.60 eV inside the conduction band. The energy of so spread an electron depends on the cell. At its one k-point, the perfect crystal's lowest empty level lies 0.93 eV above the conduction-band bottom, and the electron gains up to 0.13 eV by exchange with itself.", "The remaining notes are on the crystal's structure and ground state.", "The crystal's relaxation began in space group Cc with 8 atoms in the primitive cell, and ended within 0.03 Å of the higher symmetry of space group I-42d."]}, "run_times": {"this_property": ["Our DFT code, r²SCAN single point, 2 runs (8 atoms): 5 s (60 k-points) and 11 s (245 k-points) on 4 vCPUs (AMD EPYC).", "Our DFT code, HSE06 single point with band energies (8 atoms, 60 k-points, bands at 5 k-points): 75 s on 16 vCPUs (AMD EPYC).", "Our DFT code, r²SCAN single point with band energies (8 atoms, 5×5×5 k-mesh, bands at 4 k-points): 12 s on 4 vCPUs (AMD EPYC).", "Our DFT code, r²SCAN DFPT Γ-point phonons, permittivity and Born charges with their ground state (8 atoms, 100 k-points, further k-points of its own for the field's response): 51 s on 16 vCPUs (AMD EPYC).", "pydefect, finite-size charge corrections, 22 runs: 2 to 3 s each on 4 vCPUs, summing to 51 s.", "Its runs, timed or not, include those on the perfect crystal, and the semilocal search for the defect's structures."]}}